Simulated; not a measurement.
{"formula": "Ni2Pt", "space_group": "C2/m", "property": "electric field gradients and quadrupole couplings", "method": {"name": "r²SCAN", "program": "our DFT code", "known_error": "These runs use our DFT code's usual PAW data, as the ground state did."}, "notes": ["The gradients are for atoms at rest. Vzz is the tensor's principal value of largest size. A coupling is the size of eQVzz/h, for the isotope's tabulated quadrupole moment Q (Stone, IAEA, INDC(NDS)-0833, 2021). A site's number counts its element's sites in the structure's order.", "Spin–orbit coupling is left out, which can move the gradients at and beside Pt. In our tests it moved some heavy elements' by next to nothing, and Bi's in Bi₂Se₃ by over half.", "We haven't compared a gradient at Pt with measurement, so the known error doesn't cover it.", "The gradients are those of the magnetic state, whose order, uneven filling of the orbitals or slight distortion can give a site a gradient or an asymmetry that the structure's symmetry forbids. Where it makes a site's atoms differ, the largest is given. An NQR line leaves out the hyperfine field of that order, which would split it.", "The remaining notes are on the crystal's structure and ground state.", "r²SCAN can give a metal moments that are too large, or that the real one lacks, and can choose the wrong order."], "caution": "Some of these results are doubtful; see the notes after them.", "values": {"sites": {"Ni1": {"Vzz_1e21_V_per_m2": -1.4, "asymmetry": 0.49, "isotope": "61Ni", "quadrupole_coupling_size_MHz": 5.5, "highest_NQR_line_MHz": 2.86}, "Ni2": {"Vzz_1e21_V_per_m2": -1.33, "asymmetry": 0.02, "isotope": "61Ni", "quadrupole_coupling_size_MHz": 5.19, "highest_NQR_line_MHz": 2.6}, "Pt": {"Vzz_1e21_V_per_m2": -6.07, "asymmetry": 0.78, "Vzz_axis": "along b (towards a neighbouring Pt)"}}}, "structure": {"cell": {"a": 11.131, "b": 2.654, "c": 5.192, "beta": 104.52}, "sites": [["Ni", "4i", -0.0014, 0, 0.2329], ["Ni", "4i", 0.3389, 0, 0.9175], ["Pt", "4i", 0.3387, 0, 0.4083]], "relaxed_in": "r²SCAN", "starting_structure": "a calculated one from the Alexandria database"}, "ground_state": {"method": "r²SCAN", "program": "our DFT code", "energy_above_hull_meV_per_atom": 38, "magnetic_order": "ferromagnetic"}, "notes_on_the_results": {"notes": ["By Löwdin's projections in our DFT code, Pt's d orbitals hold 9.04 electrons, and dxy + dx²−y² − (dxz + dyz)/2 − dz² is +0.06, with z along the axis of Vzz. These counts move charge from anions to cations, so they compare only between sites with like neighbours, and to about 0.03 electron. A positive imbalance makes Vzz more positive, but uneven p orbitals, which aren't counted, often outweigh it.", "The gradient at Pt is what is left of large parts that cancel.", "The gradient at Ni1 and Ni2 is less sure than the known error says. In our repeats of gradients over 0.3 × 10²¹ V/m² that passed our other checks, our DFT code's and VASP's sizes differed by over a quarter at 17 of 48 sites of Ni, against 4% of the sites of most other elements.", "At Ni1 and Ni2, a coarser mesh of k-points may change the gradient by up to a quarter, or by 0.04 × 10²¹ V/m² where it is small.", "The remaining notes are on the crystal's structure and ground state.", "Another structure of this formula, one from Alexandria in space group Cmcm, lies 31 meV per atom below the crystal."]}, "run_times": {"this_property": ["Our DFT code, r²SCAN single point with electric field gradients (6 atoms, 5,616 k-points, spin-polarised): 3.7 min on 16 vCPUs (Intel Xeon).", "Our DFT code, r²SCAN single point with electric field gradients on a coarser k-mesh as a check (6 atoms, 2,592 k-points, spin-polarised): 2.0 min on 16 vCPUs (Intel Xeon).", "Our DFT code, r²SCAN single point (6 atoms, 1,280 k-points, spin-polarised): 81 s on 16 vCPUs (Intel Xeon).", "Together these used 1.9 vCPU-hours."]}}